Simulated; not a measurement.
{"series": "Zn in place of an atom near conductors' faces", "what_changes": "the face and the site", "about": "These values are gathered from the members' own records, and the series may have further members that aren't given here. A pair of members is compared in the methods that have both. The methods disagree on it if two put it in opposite orders, each by more than any stated margin, and it's otherwise too close to tell if one is within that margin. Signs are counted likewise. A percentage is null where the mean size is within the margin. Agreement between methods doesn't show that they're right.", "quantities": [{"quantity": "the formation energy at the inner site, in eV", "methods_and_checks": ["Plane-wave PAW DFT in VASP 6.6.1, with its usual datasets at 450 eV. rev-vdW-DF2 made the structures, from the proposals of the learned potential PET-MAD. RPBE, BEEF-vdW and r²SCAN+rVV10 are single points on those, with all lengths scaled to each one's own lattice. The face is an ideal one, in a small cell with no other defect, and energies are electronic unless they say otherwise. The outer site is that element's outermost, and the inner one the deepest that was calculated on the same sublattice, each with its depth under the face's outermost atoms. B, C, N, O, P, S, the halogens, Ga, As, In and Sb are counted from their hydrides less H2, H from H2, Mn from its free atom, and the rest from their solids. Our check against measurements, mostly quoted ones, had only lone atoms in pure metals, with no halogen and only two on a lattice site. It added the interstitials' zero-point energies. For the deepest H's energy against the enthalpy of solution in the bulk, in 14 cases (H), rev-vdW-DF2 was off by a mean 0.11 eV (24% of their mean size), and by 21% in the changes between them, which met our mark. The first figure is 42% in RPBE, 52% in BEEF-vdW and 23% in r²SCAN+rVV10. For the face's state against the deepest, beside the enthalpy of segregation, in 15 cases (C, S, Si and H), rev-vdW-DF2 was off by a mean 0.29 eV (23% of their mean size), and by 56% in the changes between them, which missed our mark. The first figure is 25% in RPBE, 25% in BEEF-vdW and 30% in r²SCAN+rVV10. Those on a lattice site were off by 0.70 eV (50%) and 0.75 eV (79%), against measurements that we had marked beforehand as weak."], "members": [{"member": "Al at 0.0 and 4.1 Å in CoAl(110)", "note": "The state at 2.1 Å may be a magnet, as its test with spin gave no usable energy.", "rev-vdW-DF2": 1.21, "RPBE": 1.21, "BEEF-vdW": 1.24, "r²SCAN+rVV10": 1.28}, {"member": "Al at 0.0 and 4.2 Å in NiAl(110)"}, {"member": "Al at 0.0 and 4.2 Å in RuAl(110)", "rev-vdW-DF2": 1.63, "RPBE": 1.65, "BEEF-vdW": 1.66, "r²SCAN+rVV10": 1.73}, {"member": "Al at 0.0 and 4.3 Å in RhAl(110)", "rev-vdW-DF2": 1.11, "RPBE": 1.09, "BEEF-vdW": 1.06, "r²SCAN+rVV10": 1.13}, {"member": "Al at 0.0 and 4.4 Å in IrAl(110)", "rev-vdW-DF2": 1.35, "RPBE": 1.36, "BEEF-vdW": 1.33, "r²SCAN+rVV10": 1.38}, {"member": "Al at 0.0 and 4.7 Å in Al(111)"}, {"member": "Al at 0.0 and 4.7 Å in θ-CuAl₂(001)", "note": "The state at 2.3 Å may be a magnet, as its test with spin gave no usable energy."}, {"member": "Al at 0.0 and 4.9 Å in Al₃Sc(111)"}, {"member": "Al at 0.0 and 5.3 Å in Al₃Ta(110)"}, {"member": "Al at 0.0 and 5.4 Å in Al₃Ti(110)", "RPBE": 0.5}, {"member": "Al at 0.0 and 5.5 Å in γ-TiAl(110)"}, {"member": "Al at 0.0 and 5.7 Å in NiAl(100)", "note": "The clean slab may be a magnet, as its test with spin gave no usable energy.", "BEEF-vdW": 0.8}, {"member": "Al at 0.0 and 5.8 Å in RuAl(100)", "rev-vdW-DF2": 1.7, "RPBE": 1.71, "BEEF-vdW": 1.73, "r²SCAN+rVV10": 1.82}, {"member": "Co at 0.0 and 4.0 Å in Co(0001)"}, {"member": "Co at 0.1 and 4.3 Å in CoSi(100)", "note": "The clean slab may be a magnet, as its test with spin gave no usable energy.", "rev-vdW-DF2": 2.05, "RPBE": 2.03, "BEEF-vdW": 2.09, "r²SCAN+rVV10": 1.96}, {"member": "Co at 0.2 and 4.1 Å in CoAl(110)", "rev-vdW-DF2": 1.7, "RPBE": 1.65, "BEEF-vdW": 1.74, "r²SCAN+rVV10": 1.68}, {"member": "Cu at 0.0 and 3.7 Å in Cu(110)", "BEEF-vdW": -0.2}, {"member": "Cu at 0.0 and 4.1 Å in Cu(111)"}, {"member": "Cu at 0.0 and 5.4 Å in Cu(100)"}, {"member": "Cu at 1.0 and 3.5 Å in θ-CuAl₂(001)"}, {"member": "Ir at 0.0 and 3.8 Å in Ir(100)", "rev-vdW-DF2": 0.06, "RPBE": 0.02, "BEEF-vdW": 0.01}, {"member": "Ir at 0.0 and 4.4 Å in Ir(111)", "r²SCAN+rVV10": 0.05}, {"member": "Ir at 0.0 and 4.6 Å in Ir(211)", "RPBE": 0.1, "BEEF-vdW": 0.08, "r²SCAN+rVV10": -0.04}, {"member": "Ir at 0.3 and 4.4 Å in IrAl(110)", "rev-vdW-DF2": 1.98, "RPBE": 1.97, "BEEF-vdW": 2.06, "r²SCAN+rVV10": 2.13}, {"member": "Ir at 0.6 and 3.5 Å in IrSi(011)", "note": "The state at 3.5 Å has a whole plane of the film shifted sideways by 0.3 Å, so its energy may depend on the slab's size."}, {"member": "Mo at 0.0 and 4.0 Å in Mo(321)"}, {"member": "Mo at 0.0 and 4.4 Å in Mo(110)"}, {"member": "Mo at 0.0 and 4.6 Å in Mo(100)"}, {"member": "Mo at 0.0 and 5.2 Å in Mo(111)"}, {"member": "Mo at 0.1 and 4.6 Å in tetragonal MoSi₂(110)", "rev-vdW-DF2": 3.62, "RPBE": 3.67, "BEEF-vdW": 3.8, "r²SCAN+rVV10": 4.03}, {"member": "Mo at 0.6 and 4.1 Å in Mo₃Si(110)", "rev-vdW-DF2": 1.67, "RPBE": 1.67, "BEEF-vdW": 1.7, "r²SCAN+rVV10": 1.72}, {"member": "Mo at 1.1 and 5.0 Å in tetragonal MoSi₂(112)", "note": "At 1.1 Å the guest lies 1.6 Å off the site, beside or over the vacancy, rather than in it. The state at 1.1 Å isn't the lowest that was found. A structure with one of the film's atoms moved by over 1.5 Å lies 0.10 eV lower, in rev-vdW-DF2 on the structures' mesh, and such structures weren't sought for themselves.", "rev-vdW-DF2": 3.33, "RPBE": 3.34, "BEEF-vdW": 3.47, "r²SCAN+rVV10": 3.71}, {"member": "Mo at 1.2 and 4.6 Å in hexagonal MoSi₂(10-11)", "note": "At 1.2 Å the guest lies 1.3 Å off the site, beside or over the vacancy, rather than in it. The state at 2.4 Å isn't the lowest that was found. A structure with one of the film's atoms moved by over 1.5 Å lies 0.45 eV lower, in rev-vdW-DF2 on the structures' mesh, and such structures weren't sought for themselves.", "rev-vdW-DF2": 3.33, "RPBE": 3.33, "BEEF-vdW": 3.46, "r²SCAN+rVV10": 3.59}, {"member": "N at 0.0 and 4.3 Å in TiN(100)", "note": "At 0.0 Å the guest lies 1.5 Å off the site, beside or over the vacancy, rather than in it. The state at 0.0 Å may be a magnet, as its test with spin gave no usable energy.", "rev-vdW-DF2": 6.39, "RPBE": 5.78, "BEEF-vdW": 6.2, "r²SCAN+rVV10": 6.72}, {"member": "N at 0.0 and 4.8 Å in ε-TaN(10-11)", "note": "At 0.0 Å the guest lies 1.2 Å off the site, beside or over the vacancy, rather than in it. The state at 0.0 Å isn't the lowest that was found. A structure with the guest over 2.4 Å from the site lies 0.16 eV lower, in rev-vdW-DF2 on the structures' mesh, and such structures weren't sought for themselves.", "rev-vdW-DF2": 7.44, "RPBE": 6.82, "BEEF-vdW": 7.28, "r²SCAN+rVV10": 7.73}, {"member": "Nb at 0.0 and 4.6 Å in Nb(110)", "rev-vdW-DF2": 0.02, "RPBE": 0.05, "BEEF-vdW": 0.07, "r²SCAN+rVV10": -0.05}, {"member": "Nb at 0.7 and 4.1 Å in NbSi₂(10-12)", "rev-vdW-DF2": 3.61, "RPBE": 3.57, "BEEF-vdW": 3.7, "r²SCAN+rVV10": 3.92}, {"member": "Ni at 0.0 and 4.0 Å in Ni(111)"}, {"member": "Ni at 0.0 and 5.2 Å in Ni(100)", "RPBE": -0.4}, {"member": "Ni at 0.1 and 5.0 Å in NiSi(010)", "note": "At 0.1 Å the guest lies 0.8 Å off the site, beside or over the vacancy, rather than in it. The state at 1.6 Å isn't the lowest that was found. A structure with one of the film's atoms moved by over 1.5 Å lies 0.53 eV lower, in rev-vdW-DF2 on the structures' mesh, and such structures weren't sought for themselves.", "rev-vdW-DF2": 2.07, "RPBE": 2.04, "BEEF-vdW": 2.07, "r²SCAN+rVV10": 2.13}, {"member": "Ni at 0.2 and 4.2 Å in NiAl(110)", "rev-vdW-DF2": 1.53, "RPBE": 1.49, "BEEF-vdW": 1.55, "r²SCAN+rVV10": 1.49}, {"member": "Ni at 0.3 and 4.0 Å in NiSi(111)", "note": "At 0.3 Å the guest lies 0.8 Å off the site, beside or over the vacancy, rather than in it. The state at 1.7 Å isn't the lowest that was found. A structure with the guest over 2.4 Å from the site lies 0.38 eV lower, in rev-vdW-DF2 on the structures' mesh, and such structures weren't sought for themselves.", "rev-vdW-DF2": 2.01, "RPBE": 1.99, "BEEF-vdW": 2.01, "r²SCAN+rVV10": 2.09}, {"member": "Ni at 0.7 and 3.8 Å in NiSi₂(111)", "note": "At 0.7 Å the guest lies 1.7 Å off the site, beside or over the vacancy, rather than in it.", "rev-vdW-DF2": 2.94, "RPBE": 2.93, "BEEF-vdW": 2.98, "r²SCAN+rVV10": 3.38}, {"member": "Ni at 1.4 and 4.3 Å in NiAl(100)", "note": "The clean slab may be a magnet, as its test with spin gave no usable energy.", "rev-vdW-DF2": 1.59, "RPBE": 1.55, "BEEF-vdW": 1.61, "r²SCAN+rVV10": 1.57}, {"member": "Pd at 0.0 and 3.9 Å in Pd(100)", "rev-vdW-DF2": -1.47, "RPBE": -1.47, "BEEF-vdW": -1.5, "r²SCAN+rVV10": -1.58}, {"member": "Pd at 0.0 and 4.5 Å in Pd(111)", "rev-vdW-DF2": -1.47, "RPBE": -1.47, "BEEF-vdW": -1.49, "r²SCAN+rVV10": -1.59}, {"member": "Pt at 1.0 and 4.0 Å in PtSi(011)", "note": "At 1.0 Å the guest lies 1.1 Å off the site, beside or over the vacancy, rather than in it.", "rev-vdW-DF2": 2.04, "RPBE": 2.09, "BEEF-vdW": 2.04, "r²SCAN+rVV10": 2.22}, {"member": "Rh at 0.0 and 3.7 Å in Rh(100)"}, {"member": "Rh at 0.0 and 4.3 Å in Rh(111)"}, {"member": "Rh at 0.0 and 4.5 Å in Rh(211)", "rev-vdW-DF2": -0.3, "BEEF-vdW": -0.4}, {"member": "Rh at 0.0 and 5.2 Å in Rh(110)", "note": "The state at 4.0 Å may be a magnet, as its test with spin gave no usable energy."}, {"member": "Rh at 0.2 and 4.3 Å in RhAl(110)", "rev-vdW-DF2": 2.58, "RPBE": 2.55, "BEEF-vdW": 2.62, "r²SCAN+rVV10": 2.71}, {"member": "Rh at 0.5 and 3.3 Å in MnP-type RhSi(011)", "rev-vdW-DF2": 1.82, "RPBE": 1.85, "BEEF-vdW": 1.92, "r²SCAN+rVV10": 1.93}, {"member": "Ru at 0.0 and 3.9 Å in Ru(10-15)"}, {"member": "Ru at 0.0 and 4.2 Å in Ru(0001)"}, {"member": "Ru at 0.0 and 4.2 Å in RuAl(110)"}, {"member": "Ru at 0.0 and 4.4 Å in Ru(10-11)", "rev-vdW-DF2": 0.5}, {"member": "Ru at 0.0 and 4.6 Å in Ru(10-10)"}, {"member": "Ru at 0.2 and 4.2 Å in CsCl-type RuSi(110)", "rev-vdW-DF2": 2.76, "RPBE": 2.78, "BEEF-vdW": 2.88, "r²SCAN+rVV10": 3.1}, {"member": "Ru at 1.3 and 4.3 Å in RuAl(100)"}, {"member": "Sc at 0.0 and 4.8 Å in ScSi(010)", "rev-vdW-DF2": 2.67, "RPBE": 2.54, "BEEF-vdW": 2.61, "r²SCAN+rVV10": 2.91}, {"member": "Sc at 0.2 and 4.9 Å in Al₃Sc(111)", "rev-vdW-DF2": 2.79, "RPBE": 2.59, "BEEF-vdW": 2.73, "r²SCAN+rVV10": 3.0}, {"member": "Si at 0.0 and 3.2 Å in Mo₃Si(110)", "rev-vdW-DF2": 1.08, "RPBE": 1.16, "BEEF-vdW": 1.18, "r²SCAN+rVV10": 1.12}, {"member": "Si at 0.0 and 4.1 Å in NbSi₂(10-12)", "rev-vdW-DF2": 1.13, "RPBE": 1.16, "BEEF-vdW": 1.2, "r²SCAN+rVV10": 1.15}, {"member": "Si at 0.0 and 4.2 Å in CsCl-type RuSi(110)", "RPBE": 0.8}, {"member": "Si at 0.0 and 4.2 Å in MnP-type RhSi(011)", "rev-vdW-DF2": 1.5, "RPBE": 1.51, "BEEF-vdW": 1.43, "r²SCAN+rVV10": 1.55}, {"member": "Si at 0.0 and 4.2 Å in TaSi₂(10-12)", "rev-vdW-DF2": 1.01, "RPBE": 1.05, "BEEF-vdW": 1.1, "r²SCAN+rVV10": 1.03}, {"member": "Si at 0.0 and 4.4 Å in C54-TiSi₂(111)"}, {"member": "Si at 0.0 and 4.4 Å in CoSi(100)", "note": "The clean slab may be a magnet, as its test with spin gave no usable energy.", "rev-vdW-DF2": 1.19, "RPBE": 1.22, "BEEF-vdW": 1.25, "r²SCAN+rVV10": 1.25}, {"member": "Si at 0.0 and 4.4 Å in tetragonal MoSi₂(112)", "rev-vdW-DF2": 1.18, "RPBE": 1.25, "BEEF-vdW": 1.27, "r²SCAN+rVV10": 1.18}, {"member": "Si at 0.0 and 4.5 Å in IrSi(011)", "rev-vdW-DF2": 1.66, "RPBE": 1.73, "BEEF-vdW": 1.68, "r²SCAN+rVV10": 1.76}, {"member": "Si at 0.0 and 4.5 Å in hexagonal MoSi₂(10-11)", "r²SCAN+rVV10": 0.9}, {"member": "Si at 0.0 and 4.5 Å in tetragonal MoSi₂(110)", "rev-vdW-DF2": 1.19, "RPBE": 1.22, "BEEF-vdW": 1.26, "r²SCAN+rVV10": 1.22}, {"member": "Si at 0.0 and 4.6 Å in C54-TiSi₂(131)", "RPBE": 1.09, "BEEF-vdW": 1.14, "r²SCAN+rVV10": 1.09}, {"member": "Si at 0.0 and 4.6 Å in NiSi₂(111)", "rev-vdW-DF2": -0.3}, {"member": "Si at 0.0 and 4.9 Å in NiSi(111)"}, {"member": "Si at 0.0 and 5.0 Å in NiSi(010)", "rev-vdW-DF2": 0.7, "r²SCAN+rVV10": 0.7}, {"member": "Si at 0.0 and 5.0 Å in TiSi(210)", "note": "The state at 0.7 Å may be a magnet, as its test with spin gave no usable energy.", "rev-vdW-DF2": 1.18, "RPBE": 1.19, "BEEF-vdW": 1.28, "r²SCAN+rVV10": 1.17}, {"member": "Si at 0.0 and 5.1 Å in PtSi(011)", "rev-vdW-DF2": -0.08, "RPBE": -0.07}, {"member": "Si at 0.0 and 5.1 Å in Ti₅Si₃(0001)", "rev-vdW-DF2": 1.79, "RPBE": 1.78, "BEEF-vdW": 1.87, "r²SCAN+rVV10": 1.81}, {"member": "Si at 0.0 and 5.4 Å in C49-TiSi₂(021)", "note": "The state at 0.0 Å isn't the lowest that was found. A structure with the guest over 2.4 Å from the site lies 0.27 eV lower, in rev-vdW-DF2 on the structures' mesh, and such structures weren't sought for themselves.", "RPBE": 0.6}, {"member": "Si at 0.0 and 5.6 Å in ZrSi₂(021)", "note": "The state at 0.0 Å isn't the lowest that was found. A structure with the guest over 2.4 Å from the site lies 0.49 eV lower, in rev-vdW-DF2 on the structures' mesh, and such structures weren't sought for themselves."}, {"member": "Si at 0.4 and 5.4 Å in ScSi(010)", "note": "The state at 2.1 Å may be a magnet, as its test with spin gave no usable energy. The state at 5.4 Å may be a magnet, as its test with spin gave no usable energy.", "RPBE": 1.0, "BEEF-vdW": 1.1, "r²SCAN+rVV10": 1.03}, {"member": "Ta at 0.0 and 4.6 Å in Ta(110)", "RPBE": 0.4}, {"member": "Ta at 0.6 and 3.7 Å in ε-TaN(10-11)", "rev-vdW-DF2": 3.97, "RPBE": 3.67, "BEEF-vdW": 3.71, "r²SCAN+rVV10": 3.96}, {"member": "Ta at 0.8 and 4.2 Å in TaSi₂(10-12)", "note": "At 0.8 Å the guest lies 2.0 Å off the site, beside or over the vacancy, rather than in it.", "rev-vdW-DF2": 3.64, "RPBE": 3.6, "BEEF-vdW": 3.75, "r²SCAN+rVV10": 3.96}, {"member": "Ta at 1.3 and 4.0 Å in Al₃Ta(110)", "note": "At 1.3 Å the guest lies 1.2 Å off the site, beside or over the vacancy, rather than in it.", "rev-vdW-DF2": 1.78, "RPBE": 1.76, "BEEF-vdW": 1.88, "r²SCAN+rVV10": 2.2}, {"member": "Ti at 0.0 and 4.5 Å in Ti(0001)", "note": "The clean slab is 0.02 eV lower with spin in rev-vdW-DF2, with a moment of 5.1 μB. Every method's energy includes that gain, and the structure wasn't relaxed with it.", "r²SCAN+rVV10": -0.4}, {"member": "Ti at 0.0 and 4.6 Å in C54-TiSi₂(131)", "rev-vdW-DF2": 3.12, "RPBE": 3.01, "BEEF-vdW": 3.15, "r²SCAN+rVV10": 3.31}, {"member": "Ti at 0.2 and 4.2 Å in TiN(100)", "note": "The state at 0.2 Å may be a magnet, as its test with spin gave no usable energy.", "rev-vdW-DF2": 4.23, "RPBE": 3.94, "BEEF-vdW": 3.99, "r²SCAN+rVV10": 3.99}, {"member": "Ti at 0.2 and 5.1 Å in Ti₅Si₃(0001)", "rev-vdW-DF2": 1.74, "RPBE": 1.72, "BEEF-vdW": 1.76, "r²SCAN+rVV10": 1.92}, {"member": "Ti at 0.4 and 5.1 Å in TiSi(210)", "rev-vdW-DF2": 3.15, "RPBE": 3.05, "BEEF-vdW": 3.15, "r²SCAN+rVV10": 3.36}, {"member": "Ti at 1.0 and 4.7 Å in C54-TiSi₂(111)", "rev-vdW-DF2": 3.42, "RPBE": 3.31, "BEEF-vdW": 3.44, "r²SCAN+rVV10": 3.62}, {"member": "Ti at 1.3 and 4.0 Å in Al₃Ti(110)", "note": "At 1.3 Å the guest lies 1.1 Å off the site, beside or over the vacancy, rather than in it.", "rev-vdW-DF2": 1.71, "RPBE": 1.67, "BEEF-vdW": 1.76, "r²SCAN+rVV10": 1.95}, {"member": "Ti at 1.3 and 4.2 Å in γ-TiAl(110)"}, {"member": "W at 0.0 and 4.4 Å in W(110)", "rev-vdW-DF2": 1.13, "RPBE": 1.16, "BEEF-vdW": 1.2, "r²SCAN+rVV10": 1.19}, {"member": "W at 0.0 and 4.6 Å in W(100)", "note": "The state at 0.0 Å has a whole plane of the film shifted sideways by 0.3 Å, so its energy may depend on the slab's size.", "rev-vdW-DF2": 1.43, "RPBE": 1.45, "BEEF-vdW": 1.49, "r²SCAN+rVV10": 1.46}, {"member": "Zr at 1.1 and 4.6 Å in ZrSi₂(021)", "note": "At 1.1 Å the guest lies 1.4 Å off the site, beside or over the vacancy, rather than in it. At 4.6 Å the guest lies 1.3 Å off the site, beside or over the vacancy, rather than in it. The state at 4.3 Å wasn't fully relaxed, and has a force of 0.09 eV/Å.", "rev-vdW-DF2": 4.01, "RPBE": 3.88, "BEEF-vdW": 4.08, "r²SCAN+rVV10": 4.26}]}, {"quantity": "the energy at the outer site over that at the inner, in eV", "methods_and_checks": ["Plane-wave PAW DFT in VASP 6.6.1, with its usual datasets at 450 eV. rev-vdW-DF2 made the structures, from the proposals of the learned potential PET-MAD. RPBE, BEEF-vdW and r²SCAN+rVV10 are single points on those, with all lengths scaled to each one's own lattice. The face is an ideal one, in a small cell with no other defect, and energies are electronic unless they say otherwise. The outer site is that element's outermost, and the inner one the deepest that was calculated on the same sublattice, each with its depth under the face's outermost atoms. B, C, N, O, P, S, the halogens, Ga, As, In and Sb are counted from their hydrides less H2, H from H2, Mn from its free atom, and the rest from their solids. Our check against measurements, mostly quoted ones, had only lone atoms in pure metals, with no halogen and only two on a lattice site. It added the interstitials' zero-point energies. For the deepest H's energy against the enthalpy of solution in the bulk, in 14 cases (H), rev-vdW-DF2 was off by a mean 0.11 eV (24% of their mean size), and by 21% in the changes between them, which met our mark. The first figure is 42% in RPBE, 52% in BEEF-vdW and 23% in r²SCAN+rVV10. For the face's state against the deepest, beside the enthalpy of segregation, in 15 cases (C, S, Si and H), rev-vdW-DF2 was off by a mean 0.29 eV (23% of their mean size), and by 56% in the changes between them, which missed our mark. The first figure is 25% in RPBE, 25% in BEEF-vdW and 30% in r²SCAN+rVV10. Those on a lattice site were off by 0.70 eV (50%) and 0.75 eV (79%), against measurements that we had marked beforehand as weak."], "members": [{"member": "Al at 0.0 and 4.1 Å in CoAl(110)", "note": "The state at 2.1 Å may be a magnet, as its test with spin gave no usable energy.", "RPBE": -0.31}, {"member": "Al at 0.0 and 4.2 Å in NiAl(110)", "rev-vdW-DF2": -0.1, "BEEF-vdW": -0.22, "r²SCAN+rVV10": -0.06}, {"member": "Al at 0.0 and 4.2 Å in RuAl(110)"}, {"member": "Al at 0.0 and 4.3 Å in RhAl(110)"}, {"member": "Al at 0.0 and 4.4 Å in IrAl(110)", "RPBE": -0.3, "BEEF-vdW": -0.31}, {"member": "Al at 0.0 and 4.7 Å in Al(111)", "rev-vdW-DF2": -0.1}, {"member": "Al at 0.0 and 4.7 Å in θ-CuAl₂(001)", "note": "The state at 2.3 Å may be a magnet, as its test with spin gave no usable energy.", "BEEF-vdW": -0.3}, {"member": "Al at 0.0 and 4.9 Å in Al₃Sc(111)", "BEEF-vdW": 0.08, "r²SCAN+rVV10": 0.2}, {"member": "Al at 0.0 and 5.3 Å in Al₃Ta(110)", "RPBE": -0.31}, {"member": "Al at 0.0 and 5.4 Å in Al₃Ti(110)"}, {"member": "Al at 0.0 and 5.5 Å in γ-TiAl(110)"}, {"member": "Al at 0.0 and 5.7 Å in NiAl(100)", "note": "The clean slab may be a magnet, as its test with spin gave no usable energy."}, {"member": "Al at 0.0 and 5.8 Å in RuAl(100)", "rev-vdW-DF2": -1.01, "BEEF-vdW": -1.13, "r²SCAN+rVV10": -1.0}, {"member": "Co at 0.0 and 4.0 Å in Co(0001)", "BEEF-vdW": -0.71}, {"member": "Co at 0.1 and 4.3 Å in CoSi(100)", "note": "The clean slab may be a magnet, as its test with spin gave no usable energy.", "rev-vdW-DF2": -1.57, "RPBE": -1.49, "BEEF-vdW": -1.58, "r²SCAN+rVV10": -1.64}, {"member": "Co at 0.2 and 4.1 Å in CoAl(110)", "rev-vdW-DF2": -1.8, "RPBE": -1.74, "BEEF-vdW": -1.81, "r²SCAN+rVV10": -1.89}, {"member": "Cu at 0.0 and 3.7 Å in Cu(110)"}, {"member": "Cu at 0.0 and 4.1 Å in Cu(111)", "RPBE": -0.2}, {"member": "Cu at 0.0 and 5.4 Å in Cu(100)", "BEEF-vdW": -0.2}, {"member": "Cu at 1.0 and 3.5 Å in θ-CuAl₂(001)", "BEEF-vdW": -0.16}, {"member": "Ir at 0.0 and 3.8 Å in Ir(100)", "rev-vdW-DF2": -0.98, "r²SCAN+rVV10": -0.85}, {"member": "Ir at 0.0 and 4.4 Å in Ir(111)", "BEEF-vdW": -0.91}, {"member": "Ir at 0.0 and 4.6 Å in Ir(211)", "rev-vdW-DF2": -1.47, "RPBE": -1.3, "BEEF-vdW": -1.37, "r²SCAN+rVV10": -1.33}, {"member": "Ir at 0.3 and 4.4 Å in IrAl(110)", "rev-vdW-DF2": -1.44, "RPBE": -1.36, "BEEF-vdW": -1.42, "r²SCAN+rVV10": -1.44}, {"member": "Ir at 0.6 and 3.5 Å in IrSi(011)", "note": "The state at 3.5 Å has a whole plane of the film shifted sideways by 0.3 Å, so its energy may depend on the slab's size.", "RPBE": -0.13, "BEEF-vdW": -0.22, "r²SCAN+rVV10": -0.13}, {"member": "Mo at 0.0 and 4.0 Å in Mo(321)", "rev-vdW-DF2": -1.44, "RPBE": -1.39, "BEEF-vdW": -1.46, "r²SCAN+rVV10": -1.43}, {"member": "Mo at 0.0 and 4.4 Å in Mo(110)", "RPBE": -1.03, "BEEF-vdW": -1.1, "r²SCAN+rVV10": -1.03}, {"member": "Mo at 0.0 and 4.6 Å in Mo(100)", "rev-vdW-DF2": -2.04, "RPBE": -1.98, "BEEF-vdW": -2.03, "r²SCAN+rVV10": -1.95}, {"member": "Mo at 0.0 and 5.2 Å in Mo(111)", "rev-vdW-DF2": -1.78, "RPBE": -1.71, "BEEF-vdW": -1.78, "r²SCAN+rVV10": -1.75}, {"member": "Mo at 0.1 and 4.6 Å in tetragonal MoSi₂(110)", "rev-vdW-DF2": -2.82, "RPBE": -2.71, "BEEF-vdW": -2.83, "r²SCAN+rVV10": -3.03}, {"member": "Mo at 0.6 and 4.1 Å in Mo₃Si(110)", "rev-vdW-DF2": -1.01, "BEEF-vdW": -1.0}, {"member": "Mo at 1.1 and 5.0 Å in tetragonal MoSi₂(112)", "note": "At 1.1 Å the guest lies 1.6 Å off the site, beside or over the vacancy, rather than in it. The state at 1.1 Å isn't the lowest that was found. A structure with one of the film's atoms moved by over 1.5 Å lies 0.10 eV lower, in rev-vdW-DF2 on the structures' mesh, and such structures weren't sought for themselves.", "RPBE": -0.6}, {"member": "Mo at 1.2 and 4.6 Å in hexagonal MoSi₂(10-11)", "note": "At 1.2 Å the guest lies 1.3 Å off the site, beside or over the vacancy, rather than in it. The state at 2.4 Å isn't the lowest that was found. A structure with one of the film's atoms moved by over 1.5 Å lies 0.45 eV lower, in rev-vdW-DF2 on the structures' mesh, and such structures weren't sought for themselves.", "rev-vdW-DF2": -1.74, "RPBE": -1.69, "BEEF-vdW": -1.78, "r²SCAN+rVV10": -1.72}, {"member": "N at 0.0 and 4.3 Å in TiN(100)", "note": "At 0.0 Å the guest lies 1.5 Å off the site, beside or over the vacancy, rather than in it. The state at 0.0 Å may be a magnet, as its test with spin gave no usable energy.", "rev-vdW-DF2": -3.82, "RPBE": -3.8, "BEEF-vdW": -3.95, "r²SCAN+rVV10": -3.78}, {"member": "N at 0.0 and 4.8 Å in ε-TaN(10-11)", "note": "At 0.0 Å the guest lies 1.2 Å off the site, beside or over the vacancy, rather than in it. The state at 0.0 Å isn't the lowest that was found. A structure with the guest over 2.4 Å from the site lies 0.16 eV lower, in rev-vdW-DF2 on the structures' mesh, and such structures weren't sought for themselves.", "rev-vdW-DF2": -5.38, "RPBE": -5.19, "BEEF-vdW": -5.46, "r²SCAN+rVV10": -5.42}, {"member": "Nb at 0.0 and 4.6 Å in Nb(110)"}, {"member": "Nb at 0.7 and 4.1 Å in NbSi₂(10-12)", "rev-vdW-DF2": -1.95, "RPBE": -1.92, "BEEF-vdW": -2.09, "r²SCAN+rVV10": -2.07}, {"member": "Ni at 0.0 and 4.0 Å in Ni(111)"}, {"member": "Ni at 0.0 and 5.2 Å in Ni(100)", "RPBE": -0.5}, {"member": "Ni at 0.1 and 5.0 Å in NiSi(010)", "note": "At 0.1 Å the guest lies 0.8 Å off the site, beside or over the vacancy, rather than in it. The state at 1.6 Å isn't the lowest that was found. A structure with one of the film's atoms moved by over 1.5 Å lies 0.53 eV lower, in rev-vdW-DF2 on the structures' mesh, and such structures weren't sought for themselves.", "rev-vdW-DF2": -1.55, "RPBE": -1.47, "BEEF-vdW": -1.55, "r²SCAN+rVV10": -1.6}, {"member": "Ni at 0.2 and 4.2 Å in NiAl(110)", "rev-vdW-DF2": -1.11, "RPBE": -1.09, "BEEF-vdW": -1.12, "r²SCAN+rVV10": -1.08}, {"member": "Ni at 0.3 and 4.0 Å in NiSi(111)", "note": "At 0.3 Å the guest lies 0.8 Å off the site, beside or over the vacancy, rather than in it. The state at 1.7 Å isn't the lowest that was found. A structure with the guest over 2.4 Å from the site lies 0.38 eV lower, in rev-vdW-DF2 on the structures' mesh, and such structures weren't sought for themselves.", "rev-vdW-DF2": -1.1, "RPBE": -1.12, "BEEF-vdW": -1.19, "r²SCAN+rVV10": -1.14}, {"member": "Ni at 0.7 and 3.8 Å in NiSi₂(111)", "note": "At 0.7 Å the guest lies 1.7 Å off the site, beside or over the vacancy, rather than in it.", "RPBE": -1.04, "BEEF-vdW": -1.16, "r²SCAN+rVV10": -1.22}, {"member": "Ni at 1.4 and 4.3 Å in NiAl(100)", "note": "The clean slab may be a magnet, as its test with spin gave no usable energy.", "rev-vdW-DF2": -0.07, "RPBE": -0.04, "BEEF-vdW": -0.05, "r²SCAN+rVV10": 0.0}, {"member": "Pd at 0.0 and 3.9 Å in Pd(100)", "rev-vdW-DF2": 0.05, "BEEF-vdW": 0.13, "r²SCAN+rVV10": 0.16}, {"member": "Pd at 0.0 and 4.5 Å in Pd(111)", "rev-vdW-DF2": -0.04, "RPBE": 0.04, "BEEF-vdW": -0.01, "r²SCAN+rVV10": 0.02}, {"member": "Pt at 1.0 and 4.0 Å in PtSi(011)", "note": "At 1.0 Å the guest lies 1.1 Å off the site, beside or over the vacancy, rather than in it.", "RPBE": -0.6}, {"member": "Rh at 0.0 and 3.7 Å in Rh(100)", "r²SCAN+rVV10": -0.71}, {"member": "Rh at 0.0 and 4.3 Å in Rh(111)"}, {"member": "Rh at 0.0 and 4.5 Å in Rh(211)", "rev-vdW-DF2": -1.1, "RPBE": -0.92, "r²SCAN+rVV10": -1.01}, {"member": "Rh at 0.0 and 5.2 Å in Rh(110)", "note": "The state at 4.0 Å may be a magnet, as its test with spin gave no usable energy."}, {"member": "Rh at 0.2 and 4.3 Å in RhAl(110)", "rev-vdW-DF2": -1.55, "RPBE": -1.46, "BEEF-vdW": -1.5, "r²SCAN+rVV10": -1.57}, {"member": "Rh at 0.5 and 3.3 Å in MnP-type RhSi(011)", "rev-vdW-DF2": -0.36}, {"member": "Ru at 0.0 and 3.9 Å in Ru(10-15)", "rev-vdW-DF2": -1.63, "RPBE": -1.47, "BEEF-vdW": -1.53, "r²SCAN+rVV10": -1.56}, {"member": "Ru at 0.0 and 4.2 Å in Ru(0001)", "rev-vdW-DF2": -1.32, "RPBE": -1.23, "BEEF-vdW": -1.26, "r²SCAN+rVV10": -1.29}, {"member": "Ru at 0.0 and 4.2 Å in RuAl(110)", "rev-vdW-DF2": -1.21, "RPBE": -1.1, "BEEF-vdW": -1.11, "r²SCAN+rVV10": -1.12}, {"member": "Ru at 0.0 and 4.4 Å in Ru(10-11)", "rev-vdW-DF2": -1.43, "RPBE": -1.31, "BEEF-vdW": -1.34, "r²SCAN+rVV10": -1.39}, {"member": "Ru at 0.0 and 4.6 Å in Ru(10-10)", "rev-vdW-DF2": -1.53, "RPBE": -1.38, "BEEF-vdW": -1.43, "r²SCAN+rVV10": -1.48}, {"member": "Ru at 0.2 and 4.2 Å in CsCl-type RuSi(110)", "rev-vdW-DF2": -1.73, "RPBE": -1.67, "BEEF-vdW": -1.71, "r²SCAN+rVV10": -1.79}, {"member": "Ru at 1.3 and 4.3 Å in RuAl(100)", "RPBE": 0.83, "BEEF-vdW": 0.85}, {"member": "Sc at 0.0 and 4.8 Å in ScSi(010)", "rev-vdW-DF2": -0.7}, {"member": "Sc at 0.2 and 4.9 Å in Al₃Sc(111)", "RPBE": -0.91, "BEEF-vdW": -1.02, "r²SCAN+rVV10": -0.98}, {"member": "Si at 0.0 and 3.2 Å in Mo₃Si(110)", "rev-vdW-DF2": -0.01, "RPBE": -0.08, "r²SCAN+rVV10": 0.13}, {"member": "Si at 0.0 and 4.1 Å in NbSi₂(10-12)", "rev-vdW-DF2": -0.09, "RPBE": -0.13}, {"member": "Si at 0.0 and 4.2 Å in CsCl-type RuSi(110)"}, {"member": "Si at 0.0 and 4.2 Å in MnP-type RhSi(011)", "BEEF-vdW": -0.81}, {"member": "Si at 0.0 and 4.2 Å in TaSi₂(10-12)", "rev-vdW-DF2": 0.04, "RPBE": -0.01, "BEEF-vdW": -0.09}, {"member": "Si at 0.0 and 4.4 Å in C54-TiSi₂(111)", "RPBE": -0.5}, {"member": "Si at 0.0 and 4.4 Å in CoSi(100)", "note": "The clean slab may be a magnet, as its test with spin gave no usable energy."}, {"member": "Si at 0.0 and 4.4 Å in tetragonal MoSi₂(112)", "rev-vdW-DF2": -1.11, "RPBE": -1.2, "BEEF-vdW": -1.26, "r²SCAN+rVV10": -1.03}, {"member": "Si at 0.0 and 4.5 Å in IrSi(011)", "rev-vdW-DF2": -0.81, "r²SCAN+rVV10": -0.81}, {"member": "Si at 0.0 and 4.5 Å in hexagonal MoSi₂(10-11)", "rev-vdW-DF2": -0.16, "BEEF-vdW": -0.36, "r²SCAN+rVV10": -0.03}, {"member": "Si at 0.0 and 4.5 Å in tetragonal MoSi₂(110)", "RPBE": -0.98}, {"member": "Si at 0.0 and 4.6 Å in C54-TiSi₂(131)"}, {"member": "Si at 0.0 and 4.6 Å in NiSi₂(111)", "RPBE": 0.2}, {"member": "Si at 0.0 and 4.9 Å in NiSi(111)", "RPBE": -0.5}, {"member": "Si at 0.0 and 5.0 Å in NiSi(010)"}, {"member": "Si at 0.0 and 5.0 Å in TiSi(210)", "note": "The state at 0.7 Å may be a magnet, as its test with spin gave no usable energy.", "rev-vdW-DF2": 0.31}, {"member": "Si at 0.0 and 5.1 Å in PtSi(011)", "rev-vdW-DF2": -0.05, "BEEF-vdW": -0.13, "r²SCAN+rVV10": 0.02}, {"member": "Si at 0.0 and 5.1 Å in Ti₅Si₃(0001)", "rev-vdW-DF2": -0.3, "r²SCAN+rVV10": -0.04}, {"member": "Si at 0.0 and 5.4 Å in C49-TiSi₂(021)", "note": "The state at 0.0 Å isn't the lowest that was found. A structure with the guest over 2.4 Å from the site lies 0.27 eV lower, in rev-vdW-DF2 on the structures' mesh, and such structures weren't sought for themselves.", "r²SCAN+rVV10": -0.04}, {"member": "Si at 0.0 and 5.6 Å in ZrSi₂(021)", "note": "The state at 0.0 Å isn't the lowest that was found. A structure with the guest over 2.4 Å from the site lies 0.49 eV lower, in rev-vdW-DF2 on the structures' mesh, and such structures weren't sought for themselves.", "r²SCAN+rVV10": 0.04}, {"member": "Si at 0.4 and 5.4 Å in ScSi(010)", "note": "The state at 2.1 Å may be a magnet, as its test with spin gave no usable energy. The state at 5.4 Å may be a magnet, as its test with spin gave no usable energy.", "rev-vdW-DF2": -0.3, "r²SCAN+rVV10": -0.3}, {"member": "Ta at 0.0 and 4.6 Å in Ta(110)", "RPBE": -0.71}, {"member": "Ta at 0.6 and 3.7 Å in ε-TaN(10-11)", "rev-vdW-DF2": -2.24, "RPBE": -2.09, "BEEF-vdW": -2.19, "r²SCAN+rVV10": -2.2}, {"member": "Ta at 0.8 and 4.2 Å in TaSi₂(10-12)", "note": "At 0.8 Å the guest lies 2.0 Å off the site, beside or over the vacancy, rather than in it.", "rev-vdW-DF2": -2.02, "RPBE": -2.01, "BEEF-vdW": -2.18, "r²SCAN+rVV10": -2.1}, {"member": "Ta at 1.3 and 4.0 Å in Al₃Ta(110)", "note": "At 1.3 Å the guest lies 1.2 Å off the site, beside or over the vacancy, rather than in it.", "BEEF-vdW": -0.5}, {"member": "Ti at 0.0 and 4.5 Å in Ti(0001)", "note": "The clean slab is 0.02 eV lower with spin in rev-vdW-DF2, with a moment of 5.1 μB. Every method's energy includes that gain, and the structure wasn't relaxed with it."}, {"member": "Ti at 0.0 and 4.6 Å in C54-TiSi₂(131)", "rev-vdW-DF2": -2.12, "RPBE": -1.97, "BEEF-vdW": -2.08, "r²SCAN+rVV10": -2.16}, {"member": "Ti at 0.2 and 4.2 Å in TiN(100)", "note": "The state at 0.2 Å may be a magnet, as its test with spin gave no usable energy."}, {"member": "Ti at 0.2 and 5.1 Å in Ti₅Si₃(0001)", "rev-vdW-DF2": -1.32, "RPBE": -1.24, "BEEF-vdW": -1.31, "r²SCAN+rVV10": -1.39}, {"member": "Ti at 0.4 and 5.1 Å in TiSi(210)", "rev-vdW-DF2": -1.79, "RPBE": -1.68, "BEEF-vdW": -1.78, "r²SCAN+rVV10": -1.84}, {"member": "Ti at 1.0 and 4.7 Å in C54-TiSi₂(111)", "rev-vdW-DF2": -1.28, "RPBE": -1.22, "BEEF-vdW": -1.28, "r²SCAN+rVV10": -1.3}, {"member": "Ti at 1.3 and 4.0 Å in Al₃Ti(110)", "note": "At 1.3 Å the guest lies 1.1 Å off the site, beside or over the vacancy, rather than in it.", "rev-vdW-DF2": -0.13, "RPBE": -0.09, "BEEF-vdW": -0.13, "r²SCAN+rVV10": -0.05}, {"member": "Ti at 1.3 and 4.2 Å in γ-TiAl(110)", "rev-vdW-DF2": -0.06, "RPBE": -0.04, "BEEF-vdW": -0.07, "r²SCAN+rVV10": 0.02}, {"member": "W at 0.0 and 4.4 Å in W(110)", "rev-vdW-DF2": -1.36, "RPBE": -1.33, "BEEF-vdW": -1.42, "r²SCAN+rVV10": -1.33}, {"member": "W at 0.0 and 4.6 Å in W(100)", "note": "The state at 0.0 Å has a whole plane of the film shifted sideways by 0.3 Å, so its energy may depend on the slab's size.", "rev-vdW-DF2": -2.44, "RPBE": -2.35, "BEEF-vdW": -2.44, "r²SCAN+rVV10": -2.27}, {"member": "Zr at 1.1 and 4.6 Å in ZrSi₂(021)", "note": "At 1.1 Å the guest lies 1.4 Å off the site, beside or over the vacancy, rather than in it. At 4.6 Å the guest lies 1.3 Å off the site, beside or over the vacancy, rather than in it. The state at 4.3 Å wasn't fully relaxed, and has a force of 0.09 eV/Å.", "rev-vdW-DF2": -1.2, "RPBE": -1.13, "BEEF-vdW": -1.3, "r²SCAN+rVV10": -1.08}]}]}